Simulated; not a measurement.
{"series": "HfO2 with 1 X on cation sites and 1 anion vacancy, in a cell of 32 formula units, as a (001) film at +2% strain", "what_changes": "the element X", "about": "These values are gathered from the members' own records, and the series may have further members that aren't given here. A pair of members is compared in the methods that have both. The methods disagree on it if two put it in opposite orders, each by more than any stated margin, and it's otherwise too close to tell if one is within that margin. Signs are counted likewise. A percentage is null where the mean size is within the margin. Agreement between methods doesn't show that they're right.", "quantities": [{"quantity": "the monoclinic (P2₁/c) phase's energy over that of the polar phase in the film's named orientation, in meV per formula unit"}, {"quantity": "the best-oriented polar phase's energy over that of the polar phase in the film's named orientation, in meV per formula unit"}, {"quantity": "the polar phase's gap, in eV", "methods_and_checks": ["DFT, from structures that the learned potential PET-MAD proposed. Each semilocal functional has its own relaxations, and any other method is a single point on those of r²SCAN+rVV10. A film is a bulk cell, strained from its own composition's stress-free polar phase. The gap counts a defect's level. The nearest checks against measurements follow. The HSE06 gap, against a film of Hf0.5Zr0.5O2: 6% too high on 1 value (mark 10%). This met our marks."], "agreement": {"margin": 0.03, "all methods": {"on_each_pair's_order": {"agree": 6, "disagree": 0, "too_close_to_tell": 4}}, "r²SCAN against r²SCAN+rVV10": {"on_each_pair's_order": {"agree": 8, "disagree": 0, "too_close_to_tell": 2}, "mean_difference": 0.1, "mean_absolute_difference_as_percent_of_the_mean_size": 2.4}, "PBEsol against r²SCAN+rVV10": {"on_each_pair's_order": {"agree": 6, "disagree": 0, "too_close_to_tell": 4}, "mean_difference": -0.432, "mean_absolute_difference_as_percent_of_the_mean_size": 10.5}, "LDA against r²SCAN+rVV10": {"on_each_pair's_order": {"agree": 7, "disagree": 0, "too_close_to_tell": 3}, "mean_difference": -0.51, "mean_absolute_difference_as_percent_of_the_mean_size": 12.4}, "HSE06 against r²SCAN+rVV10": {"on_each_pair's_order": {"agree": 6, "disagree": 0, "too_close_to_tell": 4}, "mean_difference": 1.15, "mean_absolute_difference_as_percent_of_the_mean_size": 28.0}}}, {"quantity": "the barrier to uniform reversal by the tetragonal structure, in meV per formula unit"}, {"quantity": "the barrier to uniform reversal across the cation planes, in meV per formula unit"}, {"quantity": "the barrier on the lowest free path found, in meV per formula unit"}, {"quantity": "the polarisation that reverses by the tetragonal structure, in μC/cm²", "methods_and_checks": ["DFT, from structures that the learned potential PET-MAD proposed. Each semilocal functional has its own relaxations, and any other method is a single point on those of r²SCAN+rVV10. A film is a bulk cell, strained from its own composition's stress-free polar phase. The nearest checks against measurements follow, for r²SCAN+rVV10. The polarisation by the tetragonal route, against spontaneous ones inferred from Y-doped HfO2 films: 12% off on 3 values (mark 20%). This met our marks. That polarisation, against √3 times the remanent one of (111) HfO2 films with Ce, Y or Zr: 2.1 times as large on 5 values (mark 20%); the changes are 46% off; 2 of 2 go the right way. This missed our marks. A remanent value counts only the part of a film that is polar and switches."], "agreement": {"margin": 0.3, "all methods": {"on_each_pair's_order": {"agree": 7, "disagree": 0, "too_close_to_tell": 3}}, "r²SCAN against r²SCAN+rVV10": {"on_each_pair's_order": {"agree": 8, "disagree": 0, "too_close_to_tell": 2}, "mean_difference": -2.94, "mean_absolute_difference_as_percent_of_the_mean_size": 7.0}, "PBEsol against r²SCAN+rVV10": {"on_each_pair's_order": {"agree": 8, "disagree": 0, "too_close_to_tell": 2}, "mean_difference": 0.54, "mean_absolute_difference_as_percent_of_the_mean_size": 1.3}, "LDA against r²SCAN+rVV10": {"on_each_pair's_order": {"agree": 8, "disagree": 0, "too_close_to_tell": 2}, "mean_difference": 4.26, "mean_absolute_difference_as_percent_of_the_mean_size": 10.1}}}, {"quantity": "the polarisation that reverses across the cation planes, in μC/cm²", "methods_and_checks": ["DFT, from structures that the learned potential PET-MAD proposed. Each semilocal functional has its own relaxations, and any other method is a single point on those of r²SCAN+rVV10. A film is a bulk cell, strained from its own composition's stress-free polar phase. The nearest checks against measurements follow, for r²SCAN+rVV10. The polarisation by the tetragonal route, against spontaneous ones inferred from Y-doped HfO2 films: 12% off on 3 values (mark 20%). This met our marks. That polarisation, against √3 times the remanent one of (111) HfO2 films with Ce, Y or Zr: 2.1 times as large on 5 values (mark 20%); the changes are 46% off; 2 of 2 go the right way. This missed our marks. A remanent value counts only the part of a film that is polar and switches."], "agreement": {"margin": 0.3, "all methods": {"on_each_pair's_order": {"agree": 7, "disagree": 0, "too_close_to_tell": 3}}, "r²SCAN against r²SCAN+rVV10": {"on_each_pair's_order": {"agree": 7, "disagree": 0, "too_close_to_tell": 3}, "mean_difference": 2.4, "mean_absolute_difference_as_percent_of_the_mean_size": 3.4}, "PBEsol against r²SCAN+rVV10": {"on_each_pair's_order": {"agree": 9, "disagree": 0, "too_close_to_tell": 1}, "mean_difference": -0.2, "mean_absolute_difference_as_percent_of_the_mean_size": 0.7}, "LDA against r²SCAN+rVV10": {"on_each_pair's_order": {"agree": 9, "disagree": 0, "too_close_to_tell": 1}, "mean_difference": -2.1, "mean_absolute_difference_as_percent_of_the_mean_size": 3.0}}}]}